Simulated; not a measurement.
{"formula": "Sr2ZnO3", "space_group": "Pnma", "property": "point defect", "of": {"defect": "Sr vacancy", "site": ["Sr", "4c", 0.2196, 0.25, 0.9514]}, "method": {"name": "r²SCAN supercell at one k-point, searched from several starting structures in PBEsol, corrected for its size, and set against HSE06's band edges", "program": "VASP 6.6.1, with our DFT code for the band edges and the permittivity, and pydefect 0.10.1 for the correction", "known_error": "This sort of defect wasn't checked systematically, but donors' levels deeper than 0.1 eV were 0.4 eV from measured ones on average, and anion vacancies' 0.6 eV, and localised holes were up to 0.8 eV too deep; formation energies were 0.5 eV off for Schottky and Frenkel pairs, nearly all in halides, and a like calculation of neutral oxygen vacancies was 0.8 eV off."}, "notes": ["At a charge of 0 or above, the vacancy's holes can bond the anions around it in many ways. So further starting structures brought those anions together, or moved one towards the empty site. The most promising new structures, if any, were also relaxed in r²SCAN, and count where it finds them clearly lower. A still lower one isn't ruled out.", "The remaining notes are on the crystal's structure and ground state.", "The gap in r²SCAN is typically 20 to 30% too narrow, by our tests."], "caution": "Some of these results are doubtful; see the notes after them.", "values": {"host_band_gap_eV": 4.3, "stable_charges": null, "transition_levels": [{"charges": "+2/+1", "above_valence_band_eV": 0.31, "below_conduction_band_eV": 3.99}, {"charges": "+1/0", "above_valence_band_eV": null, "below_conduction_band_eV": null}, {"charges": "0/-1", "above_valence_band_eV": null, "below_conduction_band_eV": null}, {"charges": "-1/-2", "above_valence_band_eV": 1.23, "below_conduction_band_eV": 3.07, "kind": "hole localised at the defect"}], "formation_energy_with_fermi_level_at_valence_band_top_eV": {"+2": 3.32, "+1": 3.63, "0": null, "-1": 4.36, "-2": 5.59}, "formation_energy_with_fermi_level_in_mid_gap_eV": 1.29, "growth_for_these_energies": {"favours_the_defect": "most", "chemical_potentials_from_elements_at_0_K_eV": {"Sr": -4.85}, "in_equilibrium_with": ["the phases into which the crystal would decompose, in its place", "O₂ gas at 1000 K and 1 bar", "solid SrO from the Materials Project"]}, "opposite_growth": {"chemical_potentials_from_elements_at_0_K_eV": {"Sr": -2.64}, "in_equilibrium_with": ["the phases into which the crystal would decompose, in its place", "solid SrO from the Materials Project", "solid SrZnO₂ from the Materials Project", "solid Sr₄Zn₅₁ from the Materials Project"], "adds_to_formation_energy_eV": 2.21}, "unpaired_electrons": {"+2": 0, "+1": 1, "0": 0, "-1": 1, "-2": 0}, "capture_of_a_carrier": {"charge_before": -1, "captures": "electron", "zero_phonon_line_eV": 3.07, "relaxation_energy_eV": 0.9, "mean_phonon_energy_meV": 46, "huang_rhys_factor": 19.5, "classical_barrier_to_nonradiative_capture_eV": 1.3, "emission_peak_if_radiative_eV": 2.17, "emission_width_at_300_K_eV": 0.57}}, "structure": {"cell": {"a": 7.222, "b": 3.485, "c": 13.917}, "sites": [["Sr", "4c", 0.0912, 0.25, 0.2175], ["Sr", "4c", 0.2196, 0.25, 0.9514], ["Zn", "4c", 0.1121, 0.25, 0.6248], ["O", "4c", 0.0197, 0.25, 0.4], ["O", "4c", 0.1655, 0.25, 0.7667], ["O", "4c", 0.363, 0.25, 0.5711]], "relaxed_in": "r²SCAN", "starting_structure": "a guess, made by putting other elements into another crystal's structure, and relaxing or resizing it with learned potentials"}, "ground_state": {"method": "r²SCAN", "program": "our DFT code", "energy_above_hull_meV_per_atom": 6, "magnetic_order": "none"}, "notes_on_the_results": {"notes": ["Charges from +4 to −2 were calculated, in a supercell of 96 atoms whose images lie 10.0 Å apart. There, at one mean-value k-point, away from Γ, VASP relaxed 58 defect structures with PBEsol, and then, with r²SCAN, the best at each charge that the defect held. A relaxation stops, often at its first step in the second functional, once it is predicted to gain under 4 meV more in the first or 8 meV in the second, and that gain is counted. One that runs out of steps may have up to 50 meV left. The size correction (after Kumagai and Oba) uses a static permittivity of 12.6 to 13.7 by axis. Of two sites it is on the one that is lowest at a charge of −2, by 0.21 eV in PBEsol. Its other charges were started only there, and on another site its levels may differ.", "Aligned by the mean electrostatic potential, HSE06's valence-band top lies 0.79 eV below r²SCAN's, and its conduction-band bottom 0.22 eV above r²SCAN's, whose gap is 3.29 eV with the supercell's settings. Unless it is said below, a deep level stays put while those edges move, so its depth changes by that edge's shift.", "The charges' crossing (+1/−2) lies 0.65 eV above the valence-band top. At the level (−1/−2) the hole is localised on a pair of O that were 2.98 Å apart. Its energy is taken from the orbital that it empties, in the distorted cell with that orbital filled, since r²SCAN would spread it out, and moves with the valence-band top from r²SCAN to HSE06.", "At a charge of −2, its 7 nearest O (at first 2.48 to 3.00 Å away) move about 0.15 Å outwards, and its nearest Zn (at first 3.03 Å away) moves about 0.2 Å inwards. At a charge of +1, with one unpaired electron and 77% of the atoms' spin on three O, one O atom nearby moves 2.9 Å, and then has 1 O at 1.44 Å. At a charge of +2, one O atom nearby moves 2.9 Å, and then has 1 O at 1.51 Å, while one other O atom moves 1.7 Å towards the site. At a charge of −1 the defect has the localised hole. It is shared by two O, which close from 2.98 to 2.74 Å and hold 55% and 24% of its orbital.", "At a charge of 0 it or the atoms near it can rearrange, but the best such structure that was found misses being stable by 0.15 eV where it comes nearest: one O atom nearby moves 1.7 Å, and then has 1 O at 1.52 Å.", "These energies put the crystal 6 meV per atom above its competing phases of other formulas, which is within the functional's error, so it is taken as level with them, which narrows the chemical potentials' range or fixes them.", "At a charge of −1 the defect can capture an electron from the conduction-band bottom, which frees 3.07 eV. The atoms then move, by 2.7 amu^½ Å in mass-weighted distance, and give 0.90 eV to phonons, so the emission peaks at 2.17 eV. Of that relaxation, 0.27 eV is the correction for the cell's size, mostly for the ions' polarisation beyond it. The motion and its forces are only those within the cell. By the forces that set off that motion, the phonons' mean energy is 46 meV, and so the Huang–Rhys factor is 19. That makes the band 0.48 eV wide at half its height in the cold, and 0.57 eV at 300 K. The two states' parabolas cross 1.3 eV up, which is the classical barrier to capture without light. Any error in HSE06's gap passes into these energies. Stiff modes rule the phonons' mean energy, so the Huang–Rhys factor is a lower bound. In our tests in GaN, this method's emission peaks were 0.15 to 0.9 eV too low.", "The closed shell at a charge of 0 came out unstable beside a stable open one, from whose structure it wasn't started. So a lower form or spin of it may have been missed, and its energy and levels aren't settled. With the Fermi level at the valence-band top, Zn on Sr's site and a distant vacancy of Zn together cost 1.0 eV less, so there this vacancy may turn into such a pair. By this method a hole also traps itself in the perfect crystal, by 0.44 eV, so no more than the rest of its depth binds it to the defect.", "These numbers aren't settled, and are only for information. The charges that came out stable are +2, +1, −1 and −2. With the Fermi level at the valence-band top, the formation energy came out at 4.15 eV at a charge of 0. Counted from the valence-band top, the runs put the level (+1/−1) at 0.36 eV.", "O₂ is taken as no richer than at 1000 K and 1 bar, and all else is at 0 K. With the Fermi level less than 1.50 eV below the conduction-band bottom its energy is below zero, so it would form until it had pushed the Fermi level back.", "The level (+2/+1) lies inside r²SCAN's own valence band, and would leave the gap if it moved with that edge to HSE06's. By this method, the last hole at a charge of +2 is bound hardly more deeply, if at all, than one that traps itself in the perfect crystal, which gains 0.44 eV with its self-interaction avoided. So it may belong or pass to the host, and that charge may not be stable. Only the nearest neighbours are listed, so longer bonds may be left out. HSE06 often makes so wide a gap too narrow, by a few tenths of an eV or, in the widest, by over 2 eV, so levels may lie further from one edge or both than is given, and one just inside the true gap may be missed. The edges' error also passes into the formation energies of charged states, and of those with a shallow or localised carrier."]}, "run_times": {"this_property": ["Our DFT code, r²SCAN single point (24 atoms, 30 k-points): 18 s on 4 vCPUs (AMD EPYC).", "Our DFT code, HSE06 single point (24 atoms, 24 k-points): 64 s on 16 vCPUs (AMD EPYC).", "Our DFT code, r²SCAN single point with band energies (24 atoms, 72 k-points, bands at 4 k-points): 26 s on 4 vCPUs (AMD EPYC).", "Our DFT code, r²SCAN DFPT Γ-point phonons, permittivity and Born charges with their ground state (24 atoms, 30 k-points, further k-points of its own for the field's response): 78 s on 16 vCPUs (AMD EPYC).", "pydefect, finite-size charge corrections, 60 runs: 2 to 11 s each on 4 vCPUs, summing to 2.8 min.", "Its runs, timed or not, include those on the perfect crystal, and any on an element, but not those behind its hull of competing phases."]}}